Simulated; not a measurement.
{"formula": "YMgAg4Al2", "space_group": "R-3m", "property": "relaxed structure and formation energy", "method": {"name": "r²SCAN", "program": "dft", "known_error": "On alloys and other crystals with few anions or none in our tests, it missed measured formation enthalpies by 0.05 eV per atom and volumes by 1.5% on average. Its competing phases and elements may have used any of our builds. Put on one zero, their energies agreed within 0.13 meV per atom in nine of ten, but about one magnetic run in fifty ended in another state."}, "notes": ["A learned potential took the relaxation's first steps, and DFT finished it. No distortion of lower symmetry was looked for, except any that an order of spins or orbitals brings, so the crystal may be unstable against one.", "The hull is built from a list of measured and predicted phases of these elements, in the same method. Most of those were relaxed by a learned potential and then loosely by DFT, which in a few left the potential's cell as it was.", "In our tests the cohesive energies of 22 transition metals missed by 0.4 eV per atom on average, and a compound carries its elements' errors in proportion.", "The states at the Fermi level are averaged over about 0.1 eV.", "A label such as Ag1 counts that element's sites, in the structure's order.", "The formation energy is relative to hcp Y (ferromagnetic in r²SCAN, unlike the real metal; the moments lower that metal by about 40 meV per Y atom), hcp Mg, fcc Ag and fcc Al.", "Our list of phases has no other structure of this formula, so none was compared."], "structure": {"cell": {"a": 4.548, "c": 24.978}, "sites": [["Y", "3a", 0, 0, 0], ["Mg", "3b", 0, 0, 0.5], ["Ag", "6c", 0, 0, 0.1283], ["Ag", "6c", 0, 0, 0.3941], ["Al", "6c", 0, 0, 0.2476]], "relaxed_in": "r²SCAN", "before_relaxation": {"source": "a calculated one from the Alexandria database", "space_group": "R-3m", "cell": {"a": 4.58, "c": 25.236}, "sites": [["Y", "3a", 0, 0, 0], ["Mg", "3b", 0, 0, 0.5], ["Ag", "6c", 0, 0, 0.1294], ["Ag", "6c", 0, 0, 0.3934], ["Al", "6c", 0, 0, 0.2486]]}}, "values": {"formation_energy_eV_per_atom": -0.22, "energy_above_hull_meV_per_atom": 87, "cohesive_energy_eV_per_atom": 3.28, "band_gap_eV": 0.0, "states_at_fermi_level_per_eV_per_atom": 0.43, "unenhanced_sommerfeld_coefficient_mJ_per_K2_per_mol_of_atoms": 1.02, "density_g_per_cm3": 6.67, "volume_Å3_per_atom": 18.64, "magnetic_order": "none", "dimensions_of_bonding": 3, "is_polar": false, "nearest_neighbours_Å": {"Mg–Ag": 2.65, "Ag–Al": 2.7, "Y–Ag": 3.03}, "neighbours": {"Y": "8 Ag (6 at 3.03 and 2 at 3.20 Å) and 6 Al at 3.39 Å", "Mg": "8 Ag (2 at 2.65 and 6 at 2.79 Å) [cube]", "Ag1": "3 Mg at 2.79 Å, 4 Al (3 at 2.83 and 1 at 2.98 Å), 6 Ag (3 at 3.12 and 3 at 3.25 Å) and 1 Y at 3.20 Å", "Ag2": "1 Mg at 2.65 Å, 3 Al at 2.70 Å, 3 Y at 3.03 Å and 3 Ag at 3.12 Å", "Al": "7 Ag (3 at 2.70, 3 at 2.83 and 1 at 2.98 Å), 3 Mg at 3.31 Å and 3 Y at 3.39 Å"}, "lowest_mixture_of_other_formulas": [{"formula": "MgAg3", "space_group": "Cmcm", "share_of_atoms": 0.45, "formation_energy_eV_per_atom": -0.13, "structure_is_by_analogy": true}, {"formula": "Y3Ag2Al7", "space_group": "R-3m", "share_of_atoms": 0.3, "formation_energy_eV_per_atom": -0.5, "structure_is_by_analogy": true}, {"formula": "Y2Ag4Al3", "space_group": "C2/m", "share_of_atoms": 0.225, "formation_energy_eV_per_atom": -0.415, "structure_is_from": "our own calculations"}, {"formula": "MgAg", "space_group": "Pm-3m", "share_of_atoms": 0.025, "formation_energy_eV_per_atom": -0.211, "structure_is_from": "the Materials Project"}], "energy_above_that_mixture_meV_per_atom": 87}, "notes_on_the_results": {"notes": ["No lower state came from starting with parallel or opposed spins."]}, "run_times": {"relaxation_and_ground_state": ["The learned potential PET-MAD, first guess at the structure, which DFT may not use (8 atoms): 11 s on 4 vCPUs (AMD EPYC).", "r²SCAN single point, 7 runs: from 5 s (8 atoms, 64 k-points, spin-polarised) to 16 s (8 atoms, 722 k-points) on 4 vCPUs, summing to 71 s.", "r²SCAN single point, 2 runs (16 atoms, 128 k-points, spin-polarised, light settings): 11 to 14 s each on 16 vCPUs (AMD EPYC).", "r²SCAN relaxation (8 atoms, 256 k-points, 7 steps): 17 s on 4 vCPUs (Intel Xeon).", "r²SCAN relaxation (8 atoms, 722 k-points, 5 steps): 8 s on 16 vCPUs (AMD EPYC).", "r²SCAN single point with band energies (8 atoms, 392 k-points, bands at 180 k-points): 6 s on 16 vCPUs (AMD EPYC).", "Together these used 17 vCPU-minutes."]}}